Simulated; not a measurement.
{"formula": "Ba(IO3)2", "space_group": "C2/c", "property": "orbital make-up of the electronic states", "method": {"name": "r²SCAN, with Löwdin's projections of the states", "program": "our DFT code", "known_error": "In our tests on 61 crystals, our DFT code and VASP agreed within 0.05 eV on a centre and 1 point on a share nine times in ten, but another choice of orbitals often changes a share by 10 to 60% of itself, and typically moves a centre by 0.1 eV, or by 0.3 for an early metal's d and 0.7 for a metal's p."}, "notes": ["Our DFT code projects the states on free atoms' orbitals, made orthogonal by Löwdin's method, and our own script averages over energy, so counts and shares are approximate.", "A shell's centre is the mean energy of the middle 80% of its filled states, over all its element's atoms, and its marks are the means around their 10% and 90% points. Its count includes its share of the bonds, so a formally empty shell has one too.", "What a shell has below the lowest energy that is counted, as in the 2s bands of N, O and F, is left out, so its count can be short.", "Energies are from the valence-band top, and states are counted down to −12 eV, or −17 for Ba 5p. A shell may have gaps between its marks, so its centre is a mean and needn't be a level. Weight in a distant band can pull a mark far out, and the centre too.", "The shares of the highest filled and the lowest empty state are means over any states that are degenerate with them. Those within 0.3 eV can differ, since a flatter band nearby can outweigh that state.", "The rest of the states lies in shells that aren't named, such as most elements' outer s, or in no orbital, as between the atoms. Most metals' empty p shells aren't projected on, so their neighbours' counts and shares take in part of that weight.", "The empty d shell of Ba is projected on for the shares, and not for the counts.", "The d shell of Ba is wide enough to take in part of the neighbours' states, so its weight in the filled states can be too high.", "These states are calculated without spin–orbit coupling, which would split Ba 5p and I 5p.", "The remaining notes are on the crystal's structure and ground state.", "The gap in r²SCAN is typically 20 to 30% too narrow, by our tests."], "values": {"filled_shells": {"Ba 5p": {"electrons_per_atom": 6.0, "centre_eV": -9.74, "lower_mark_eV": -10.3, "upper_mark_eV": -8.7}, "I 5p": {"electrons_per_atom": 2.3, "centre_eV": -4.63, "lower_mark_eV": -6.9, "upper_mark_eV": -2.4}, "O 2p": {"electrons_per_atom": 5.0, "centre_eV": -1.85, "lower_mark_eV": -5.2, "upper_mark_eV": -0.4}}, "shares_within_0.3_eV_of_the_valence_band_top_percent": {"O 2p": 85, "I 5p": 5, "Ba 5d": 1, "the rest": 9}, "shares_within_0.3_eV_of_the_conduction_band_bottom_percent": {"I 5p": 52, "O 2p": 28, "Ba 5d": 3, "the rest": 16}, "shares_of_the_highest_filled_state_percent": {"O 2p": 79, "I 5p": 8, "Ba 5d": 1, "the rest": 12}, "shares_of_the_lowest_empty_state_percent": {"I 5p": 51, "O 2p": 27, "Ba 5d": 3, "the rest": 18}}, "structure": {"cell": {"a": 12.508, "b": 8.077, "c": 8.496, "beta": 128.44}, "sites": [["Ba", "4e", 0, 0.1386, 0.25], ["I", "8f", 0.1822, 0.4703, 0.6934], ["O", "8f", 0.0834, 0.3416, 0.0783], ["O", "8f", 0.1465, 0.055, 0.6506], ["O", "8f", 0.1842, 0.3991, 0.4926]], "relaxed_in": "r²SCAN", "starting_structure": "a calculated one from the Materials Project"}, "ground_state": {"method": "r²SCAN", "program": "our DFT code", "energy_above_hull_meV_per_atom": 0, "magnetic_order": "none"}, "notes_on_the_results": {"notes": ["The highest energy at which Ba 5p holds most of the states is −9.26 eV, and the next band begins 3.50 eV above that."]}, "run_times": {"this_property": ["Our DFT code, r²SCAN single point with density of states, 2 runs (18 atoms, 5×5×5 k-mesh, 10×10×10 k-mesh for the density of states): 53 to 60 s each on 16 vCPUs (AMD EPYC).", "Of these, the runs added for the analysis of the shells (methods run: r²SCAN) used 14 vCPU-minutes.", "Of these, the runs added for the analysis of the band edges (methods run: r²SCAN) used 16 vCPU-minutes.", "A calculation may also rest on runs that weren't added for it."]}}